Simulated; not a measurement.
{"formula": "ScCuZn", "space_group": "P-6m2", "property": "relaxed structure and formation energy", "method": {"name": "r²SCAN", "program": "dft", "known_error": "On alloys and other crystals with few anions or none in our tests, it missed measured formation enthalpies by 0.05 eV per atom and volumes by 1.5% on average. Its competing phases and elements may have used any of our builds. Put on one zero, their energies agreed within 0.13 meV per atom in nine of ten, but about one magnetic run in fifty ended in another state."}, "notes": ["A learned potential took the relaxation's first steps, and DFT finished it. No distortion of lower symmetry was looked for, except any that an order of spins or orbitals brings, so the crystal may be unstable against one.", "The hull is built from a list of measured and predicted phases of these elements, in the same method. Most of those were relaxed by a learned potential and then loosely by DFT, which in a few left the potential's cell as it was.", "In our tests the cohesive energies of 22 transition metals missed by 0.4 eV per atom on average, and a compound carries its elements' errors in proportion.", "The states at the Fermi level are averaged over about 0.1 eV.", "The formation energy is relative to hcp Sc (ferromagnetic in r²SCAN, unlike the real metal; the moments lower that metal by about 40 meV per Sc atom), fcc Cu and hcp Zn."], "caution": "Some of these results are doubtful; see the notes after them.", "values": {"formation_energy_eV_per_atom": -0.304, "energy_above_hull_meV_per_atom": 34, "cohesive_energy_eV_per_atom": 3.43, "band_gap_eV": 0.0, "states_at_fermi_level_per_eV_per_atom": 0.57, "unenhanced_sommerfeld_coefficient_mJ_per_K2_per_mol_of_atoms": 1.35, "density_g_per_cm3": 5.95, "volume_Å3_per_atom": 16.17, "magnetic_order": "none", "dimensions_of_bonding": 3, "is_polar": false, "nearest_neighbours_Å": {"Cu–Zn": 2.46, "Sc–Cu": 2.9}, "neighbours": {"Sc": "6 Cu at 2.90 Å, 6 Zn at 2.90 Å and 2 Sc at 3.08 Å", "Cu": "3 Zn at 2.46 Å, 6 Sc at 2.90 Å and 2 Cu at 3.08 Å", "Zn": "3 Cu at 2.46 Å, 6 Sc at 2.90 Å and 2 Zn at 3.08 Å"}, "lowest_mixture_of_other_formulas": [{"formula": "Sc2Cu3Zn", "space_group": "P6_3/mmc", "share_of_atoms": 0.667, "formation_energy_eV_per_atom": -0.286, "structure_is_from": "Alexandria"}, {"formula": "ScZn2", "space_group": "P6/mmm", "share_of_atoms": 0.333, "formation_energy_eV_per_atom": -0.407, "structure_is_by_analogy": true}], "energy_above_that_mixture_meV_per_atom": 23}, "structure": {"cell": {"a": 4.264, "c": 3.08}, "sites": [["Sc", "1a", 0, 0, 0], ["Cu", "1d", "1/3", "2/3", 0.5], ["Zn", "1f", "2/3", "1/3", 0.5]], "relaxed_in": "r²SCAN", "before_relaxation": {"source": "a calculated one from the Alexandria database", "space_group": "P-6m2", "cell": {"a": 4.317, "c": 3.084}, "sites": [["Sc", "1a", 0, 0, 0], ["Cu", "1d", "1/3", "2/3", 0.5], ["Zn", "1f", "2/3", "1/3", 0.5]]}}, "notes_on_the_results": {"notes": ["The crystal lies 34 meV per atom above another structure of this formula, one from OQMD in space group P-62m. That structure has a formation energy of −0.338 eV per atom and 16.0 Å³ per atom, and is listed with 9 atoms in its primitive cell. On its own mesh of k-points, that structure's gap is zero in r²SCAN.", "No lower state came from starting with parallel or opposed spins."]}, "run_times": {"relaxation_and_ground_state": ["The learned potential PET-MAD, first guess at the structure, which DFT may not use (3 atoms): 17 s on 4 vCPUs (Intel Xeon).", "r²SCAN single point, 9 runs: from 7 s (3 atoms, 704 k-points, light settings) to 33 s (6 atoms, 352 k-points, spin-polarised, light settings) on 4 vCPUs (Intel Xeon), summing to 2.3 min.", "r²SCAN relaxation (3 atoms, 972 k-points, 5 steps): 14 s on 4 vCPUs (Intel Xeon).", "r²SCAN relaxation (3 atoms, 5,376 k-points, 6 steps): 13 s on 16 vCPUs (Intel Xeon).", "r²SCAN single point with band energies (3 atoms, 1,053 k-points, bands at 348 k-points): 14 s on 4 vCPUs (Intel Xeon).", "Together these used 16 vCPU-minutes."]}}